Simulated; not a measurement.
{"formula": "SbP2", "space_group": "C2/m", "property": "Bader charges", "method": {"name": "r²SCAN+rVV10, with Bader's analysis of the density", "program": "our DFT code", "known_error": "In our tests on over 100 crystals, our DFT code's and VASP's mean charges of an element differed by 0.01 e in the median, and by about 0.3 e at most, in perchlorates, where our DFT code's match a calculation with all the electrons."}, "notes": ["Sites are numbered by element in the order of the structure's list, and are given only where an element's atoms differ by 0.05 e or more.", "A Bader charge is not an oxidation state: in a salt it's usually smaller, and in an alloy it also counts how the atoms share the space.", "Our own script averages the atoms' charges, and gives any maximum of the density on a bond between two like atoms of a non-metal or metalloid to those atoms.", "Electrons between the atoms, as in an electride, count as an atom's unless the density has a maximum there.", "The values leave out spin–orbit coupling."], "structure": {"cell": {"a": 11.776, "b": 3.213, "c": 8.485, "beta": 112.56}, "sites": [["Sb", "4i", 0.073, 0, 0.1794], ["P", "4i", 0.1273, 0, 0.7612], ["P", "4i", 0.3982, 0, 0.4261]], "relaxed_in": "r²SCAN+rVV10", "starting_structure": "a calculated one from the Alexandria database"}, "values": {"mean_charges_e": {"Sb": 0.26, "P": -0.13}, "charges_of_unlike_sites_e": {"P1": -0.22, "P2": -0.04}, "mean_basin_volumes_Å3": {"Sb": 30.2, "P": 22.0}}, "ground_state": {"method": "r²SCAN+rVV10", "program": "our DFT code", "energy_above_hull_meV_per_atom": 53, "magnetic_order": "none"}, "run_times": {"this_property": ["Our DFT code, r²SCAN+rVV10 single point with Bader charges (6 atoms, 735 k-points): 9 s on 16 vCPUs (AMD EPYC)."]}}